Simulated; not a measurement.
{"formula": "NaP", "space_group": "P2_12_12_1", "property": "point defect", "of": {"defect": "N on P's site", "site": ["P", "4a", 0.1121, 0.5566, 0.5338]}, "method": {"name": "HSE06 supercell at one k-point, with the atoms held where r²SCAN left them after a search in PBEsol, and corrected for its size", "program": "VASP 6.6.1, with our DFT code for the band gap and the permittivities, and pydefect 0.10.1 for the correction", "known_error": "This sort of defect wasn't checked systematically, but donors' levels deeper than 0.1 eV were 0.3 eV from measured ones on average, and anion vacancies' 0.5 eV; it binds localised holes less deeply than our study in r²SCAN, by up to 2 eV in the widest gaps."}, "notes": ["VASP then ran HSE06 on six of the defect's structures and on the perfect cell, with the atoms held. Those are the states that were stable in r²SCAN or might become so, and the hybrid hasn't tested any other charge. The valence-band top is the perfect cell's highest level, moved by r²SCAN's step from its k-point to the true top, and the gap of 1.6 eV is HSE06's by our DFT code.", "An electron that might trap itself beside it wasn't sought. Only the nearest neighbours are listed, so longer bonds may be left out.", "The remaining notes are on the crystal's structure and ground state.", "The gap in r²SCAN is typically 20 to 30% too narrow, by our tests."], "caution": "Some of these results are doubtful; see the notes after them.", "values": {"host_band_gap_eV": 1.55, "stable_charges": [1, 0, -1], "transition_levels": [{"charges": "+1/0", "above_valence_band_eV": 0.13, "below_conduction_band_eV": 1.42}, {"charges": "0/-1", "above_valence_band_eV": 1.51, "below_conduction_band_eV": 0.04}]}, "structure": {"cell": {"a": 5.605, "b": 6.02, "c": 10.084}, "sites": [["Na", "4a", 0.1149, 0.1125, 0.4185], ["Na", "4a", 0.1557, 0.3349, 0.7843], ["P", "4a", 0.1121, 0.5566, 0.5338], ["P", "4a", 0.1543, 0.1798, 0.1166]], "relaxed_in": "r²SCAN", "starting_structure": "a measured one from the Crystallography Open Database"}, "ground_state": {"method": "r²SCAN", "program": "our DFT code", "energy_above_hull_meV_per_atom": 0, "magnetic_order": "none"}, "notes_on_the_results": {"notes": ["Charges from +2 to −2 were calculated, in a supercell of 64 atoms whose images lie 11.7 Å apart. There, at one mean-value k-point, away from Γ, VASP relaxed 20 defect structures with PBEsol, and then, with r²SCAN, the best at each charge that the defect held. A relaxation stops, often at its first step in the second functional, once it is predicted to gain under 4 meV more in the first or 8 meV in the second, and that gain is counted. One that runs out of steps may have up to 50 meV left. The size correction (after Kumagai and Oba) uses a static permittivity of 10.4 to 14.3 by axis. Of two sites it is on the one that is lowest at a charge of 0, by 0.08 eV in PBEsol. Its other charges were started only there, and on another site its levels may differ.", "As the Fermi level rises through the gap, the defect's charge goes from +1 to 0, then −1. (+1/0) lies 0.13 eV above the valence-band top and 1.42 eV below the conduction-band bottom. (0/−1) lies 1.51 eV above the valence-band top and 0.04 eV below the conduction-band bottom.", "Counting from the valence-band top, the study from r²SCAN's energies, in the same gap, has (+1/0) at 0.15 eV; (0/−1) at 1.36 eV. That study's energy at a charge of +1 isn't plain r²SCAN's, whose self-interaction tends to spread a carrier. The trapped hole's energy is taken from its orbital, as calculated in the same structure without that carrier.", "At a charge of 0, it has 2 P at 1.78 Å, where P had 2 P at 2.22 to 2.25 Å. At a charge of −1, with one unpaired electron and 64% of the atoms' spin on one N, it has 1 P at 1.63 Å, where P had 2 P at 2.22 to 2.25 Å (of which 1 P is now 3.55 Å away), and lies 1.0 Å off the site, and one Na atom has moved 0.8 Å towards the defect's site. At a charge of +1, with one unpaired electron and 70% of the atoms' spin on one N and one P, it has 2 P at 1.70 to 1.73 Å, where P had 2 P at 2.22 to 2.25 Å, and lies 0.6 Å off the site, and one P atom has moved 0.8 Å towards the defect's site.", "The level (0/−1) lies so near the conduction-band bottom that the charge −1 may not be stable.", "Another form of this crystal is 4 meV per atom lower, so this one may be unstable to a distortion that this supercell can't hold."]}, "run_times": {"this_property": ["Our DFT code, r²SCAN single point (16 atoms, 36 k-points): 12 s on 4 vCPUs (AMD EPYC).", "Our DFT code, HSE06 single point (16 atoms, 75 k-points): 2.2 min on 16 vCPUs (AMD EPYC).", "Our DFT code, r²SCAN single point with band energies (16 atoms, 75 k-points, bands at 4 k-points): 16 s on 4 vCPUs (AMD EPYC).", "Our DFT code, r²SCAN DFPT Γ-point phonons, permittivity and Born charges with their ground state (16 atoms, 64 k-points, further k-points of its own for the field's response): 80 s on 16 vCPUs (AMD EPYC).", "pydefect, finite-size charge corrections, 34 runs: 2 to 7 s each on 4 vCPUs (AMD EPYC), summing to 2.0 min.", "Its runs, timed or not, include those on the perfect crystal, and the semilocal search for the defect's structures."]}}